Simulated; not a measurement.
{"formula": "Na4(O2)3", "space_group": "Cc", "property": "Bader charges", "method": {"name": "r²SCAN, with Bader's analysis of the density", "program": "our DFT code", "known_error": "In our tests on over 100 crystals, our DFT code's and VASP's mean charges of an element differed by 0.01 e in the median, and by about 0.3 e at most, in perchlorates, where our DFT code's match a calculation with all the electrons."}, "notes": ["A Bader charge is not an oxidation state: in a salt it's usually smaller, and in an alloy it also counts how the atoms share the space.", "Our own script averages the atoms' charges, and gives any maximum of the density on a bond between two like atoms of a non-metal or metalloid to those atoms.", "Electrons between the atoms, as in an electride, count as an atom's unless the density has a maximum there.", "The remaining notes are on the crystal's structure and ground state.", "The crystal's structure is within 0.1 Å of space group R3c.", "r²SCAN can give a metal moments that are too large, or that the real one lacks, and can choose the wrong order."], "caution": "The crystal's structure or ground state is in some doubt; see the notes after the results.", "values": {"mean_charges_e": {"Na": 0.89, "O": -0.59}, "mean_basin_volumes_Å3": {"Na": 8.0, "O": 14.3}}, "structure": {"cell": {"a": 7.783, "b": 11.274, "c": 6.413, "beta": 123.13}, "sites": [["Na", "4a", 0, 0.0005, 0], ["Na", "4a", 0.037, 0.4456, 0.3623], ["Na", "4a", 0.1544, 0.2604, 0.7746], ["Na", "4a", 0.3161, 0.2063, 0.3817], ["O", "4a", 0.1671, 0.376, 0.0999], ["O", "4a", 0.2751, 0.0049, 0.4452], ["O", "4a", 0.3546, 0.104, 0.0572], ["O", "4a", 0.3581, 0.365, 0.6666], ["O", "4a", 0.3708, 0.3606, 0.1742], ["O", "4a", 0.483, 0.2707, 0.8084]], "relaxed_in": "r²SCAN", "starting_structure": "a calculated one, made by putting other elements into a structure from the Materials Project or the Crystallography Open Database and relaxing it with the learned potential PET-OMat"}, "ground_state": {"method": "r²SCAN", "program": "our DFT code", "energy_above_hull_meV_per_atom": 5, "magnetic_order": "ferromagnetic", "kind_of_order_is_decided_in_this_method": false}, "notes_on_the_results": {"notes": ["The remaining notes are on the crystal's structure and ground state.", "The crystal's relaxation began in space group I-43d with 20 atoms in the primitive cell, and didn't keep that symmetry.", "The magnetic order is undecided, since the lowest states are too close to rank with confidence.", "The crystal's O₂ or O₃ groups have unpaired electrons, which r²SCAN spreads into a band. The superoxides of K, Rb and Cs are really insulators (Kováčik et al., 2012, arXiv:1206.1423), and this crystal may well be one too."]}, "run_times": {"this_property": ["Our DFT code, r²SCAN single point with Bader charges (40 atoms, 256 k-points, spin-polarised): 2.2 min on 16 vCPUs (AMD EPYC)."]}}